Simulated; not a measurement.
{"formula": "Cs2IrBr2F4", "space_group": "I4/mmm", "property": "band gap", "method": {"name": "HSE06, without phonons or spin–orbit coupling", "program": "The DFT code (and the DFT code for the ground state's spin–orbit coupling)", "known_error": "In our one test on a magnet of a 4d or 5d metal HSE06's gap was about 2 eV wider than the measured one, and in 44 magnetic insulators of 3d metals it missed by 0.7 eV on average."}, "notes": ["Spin–orbit coupling, which is left out, may change this gap.", "An atomic sphere holds only a third to three quarters of a 4d or 5d ion's spin.", "Coordinates of k are in the reciprocal axes of the conventional cell.", "The remaining notes are on the crystal's structure and ground state.", "The magnetic orders were compared without spin–orbit coupling, which is strong on Ir, and can change which is lowest.", "r²SCAN+rVV10 can choose the wrong magnetic order, or give one to a crystal that really has none."], "caution": "The crystal's structure or ground state is in some doubt; see the notes after the results.", "structure": {"cell": {"a": 7.114, "c": 8.395}, "sites": [["Cs", "4d", 0, 0.5, 0.25], ["Ir", "2a", 0, 0, 0], ["Br", "4e", 0, 0, 0.296], ["F", "8h", 0.1926, 0.1926, 0]], "relaxed_in": "r²SCAN+rVV10", "starting_structure": "a calculated one, made by putting other elements into a structure from the Materials Project or the Crystallography Open Database and relaxing it with the learned potential PET-OMat"}, "values": {"band_gap_eV": 1.87, "gap_type": "direct", "valence_top_at": "zone-boundary point k = (0, 0, 1)", "conduction_bottom_at": "zone-boundary point k = (0, 0, 1)", "least_direct_gap_eV": 1.87, "band_gap_with_spin_orbit_eV": null, "sizes_of_the_largest_moments_within_atomic_spheres_μB": {"Ir": 0.55}}, "ground_state": {"method": "r²SCAN+rVV10", "program": "The DFT code, and the DFT code for spin–orbit coupling, in r²SCAN's locally collinear form", "energy_above_hull_meV_per_atom": 21, "band_gap_eV": 0.53, "band_gap_with_spin_orbit_eV": 0.5, "magnetic_order": "ferromagnetic", "kind_of_order_is_decided_in_this_method": false}, "notes_on_the_results": {"notes": ["Both edges belong to the minority spin.", "HSE06 with spin–orbit coupling isn't set up here for magnets. The change that the coupling makes in r²SCAN+rVV10 would leave a gap of 1.84 eV, but what it does to this partly filled shell there needn't hold in HSE06.", "The remaining notes are on the crystal's structure and ground state.", "The magnetic order is undecided, since the lowest states are too close to rank with confidence.", "The gap depends on the order: in r²SCAN+rVV10 and on the same k-points, another state, with opposed spins and no net moment, has a gap that is 0.09 eV wider.", "Spin–orbit coupling takes the ground state's largest spin moment from 0.53 to 0.25 μB.", "The two runs' gaps are 0.53 eV with the coupling and 0.56 eV without it, and the gap that is given adds that change to the ground state's own.", "With spin–orbit coupling, Ir's spin density can point many ways within each atom, and r²SCAN has no unique form for that. The run with it takes the locally collinear form, which follows the spin's direction at each point. The gap and Ir's spin can depend strongly on that choice, and on the code. The projected form, which is the DFT code's default and takes only the spin along one axis, tends to give narrower gaps, and the multicollinear form wider ones. None is known to be the most accurate."]}, "run_times": {"this_property": ["HSE06 single point (9 atoms, 32 k-points, spin-polarised): 19 s on 16 vCPUs (Intel Xeon)."]}}